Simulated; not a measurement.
{"formula": "MoFeGa", "space_group": "P-62m", "property": "relaxed structure and formation energy", "method": {"name": "r²SCAN", "program": "dft", "known_error": "On magnetic metals in our tests, it missed measured formation enthalpies by 0.08 eV per atom and volumes by 2% on average. Its competing phases and elements may have used any of our builds. Put on one zero, their energies agreed within 0.13 meV per atom in nine of ten, but about one magnetic run in fifty ended in another state."}, "notes": ["A learned potential took the relaxation's first steps, and DFT finished it. No distortion of lower symmetry was looked for, except any that an order of spins or orbitals brings, so the crystal may be unstable against one.", "The hull is built from a list of measured and predicted phases of these elements, in the same method. Most of those were relaxed by a learned potential and then loosely by DFT, which in a few left the potential's cell as it was.", "In our tests the cohesive energies of 22 transition metals missed by 0.4 eV per atom on average, and a compound carries its elements' errors in proportion.", "The states at the Fermi level are averaged over about 0.1 eV.", "A label such as Fe1 counts that element's sites, in the structure's order.", "The formation energy is relative to bcc Mo, ferromagnetic bcc Fe and α-Ga.", "Our list of phases has no other structure of this formula, so none was compared.", "r²SCAN puts the magnetic metals Cr, Fe and Co too low in energy beside many of their compounds, so one that has been made can seem unstable, most of all where that element is among its competing phases. In our tests, the formation energies of CoSb, Co₂P, Zr₂Co, HfCo₂, FeGe, FeSi and Cr₃Si lay about 0.1 to 0.2 eV per atom above measured ones, but those of Pt's alloys with Cr or Fe (CrPt₃, FePt, FePt₃ and Fe₃Pt) lay about as far below.", "r²SCAN can give a metal moments that are too large, or that the real one lacks, and can choose the wrong order."], "caution": "Some of these results are doubtful; see the notes after them.", "structure": {"cell": {"a": 7.143, "c": 2.785}, "sites": [["Mo", "3f", 0.3575, 0, 0], ["Fe", "1a", 0, 0, 0], ["Fe", "2d", "1/3", "2/3", 0.5], ["Ga", "3g", 0.696, 0, 0.5]], "relaxed_in": "r²SCAN", "before_relaxation": {"source": "a calculated one from the Alexandria database", "space_group": "P-62m", "cell": {"a": 7.053, "c": 2.802}, "sites": [["Mo", "3f", 0.3643, 0, 0], ["Fe", "1a", 0, 0, 0], ["Fe", "2d", "1/3", "2/3", 0.5], ["Ga", "3g", 0.7045, 0, 0.5]]}}, "values": {"formation_energy_eV_per_atom": 0.026, "energy_above_hull_meV_per_atom": 186, "cohesive_energy_eV_per_atom": 4.35, "band_gap_eV": 0.0, "states_at_fermi_level_per_eV_per_atom": 0.44, "unenhanced_sommerfeld_coefficient_mJ_per_K2_per_mol_of_atoms": 1.04, "density_g_per_cm3": 8.97, "volume_Å3_per_atom": 13.67, "magnetic_order": "antiferromagnetic", "kind_of_order_is_decided_in_this_method": true, "net_moment_μB_per_formula_unit": 0.0, "dimensions_of_bonding": 3, "is_polar": false, "nearest_neighbours_Å": {"Fe–Ga": 2.49, "Mo–Fe": 2.55}, "neighbours": {"Mo": "5 Fe (1 at 2.55 and 4 at 2.69 Å), 6 Ga (4 at 2.76 and 2 at 2.79 Å) and 2 Mo at 2.78 Å", "Fe1": "3 Mo at 2.55 Å, 6 Ga at 2.58 Å and 2 Fe at 2.78 Å", "Fe2": "3 Ga at 2.49 Å, 6 Mo at 2.69 Å and 2 Fe at 2.78 Å", "Ga": "4 Fe (2 at 2.49 and 2 at 2.58 Å), 6 Mo (4 at 2.76 and 2 at 2.79 Å) and 2 Ga at 2.78 Å [anticuboctahedron]"}, "lowest_mixture_of_other_formulas": [{"formula": "Fe3Ga", "space_group": "Pm-3m", "share_of_atoms": 0.444, "formation_energy_eV_per_atom": -0.126, "structure_is_from": "the Materials Project"}, {"formula": "Mo3Ga", "space_group": "Pm-3n", "share_of_atoms": 0.356, "formation_energy_eV_per_atom": -0.187, "structure_is_from": "the Materials Project"}, {"formula": "MoGa2", "space_group": "Cmcm", "share_of_atoms": 0.2, "formation_energy_eV_per_atom": -0.184, "structure_is_from": "Alexandria"}], "energy_above_that_mixture_meV_per_atom": 186}, "notes_on_the_results": {"notes": ["In its magnetic order, a distortion shifts atoms by up to 0.08 Å, which is averaged out in the structure that is given."]}, "run_times": {"relaxation_and_ground_state": ["The learned potential PET-OMat, first guess at the structure, which DFT may not use (9 atoms): 8 s on 4 vCPUs (Intel Xeon).", "r²SCAN single point, 3 runs (9 atoms, spin-polarised): from 39 s (351 k-points, light settings) to 3.5 min (128 k-points) on 4 vCPUs (AMD EPYC), summing to 4.9 min.", "r²SCAN relaxation, 2 runs (spin-polarised, 6 steps): 13 s (9 atoms, 378 k-points) and 22 s (18 atoms, 189 k-points) on 16 vCPUs (AMD EPYC).", "r²SCAN single point, 8 runs (9 atoms): from 8 s (504 k-points, light settings) to 29 s (882 k-points, spin-polarised) on 4 vCPUs (AMD EPYC), summing to 2.2 min.", "r²SCAN single point, 10 runs (18 atoms, spin-polarised): from 8 s (189 k-points, light settings) to 28 s (252 k-points, light settings) on 16 vCPUs, summing to 2.4 min.", "r²SCAN single point with band energies (18 atoms, 441 k-points, bands at 133 k-points, spin-polarised): 1.7 min on 16 vCPUs (Intel Xeon).", "Together these used 1.7 vCPU-hours."]}}